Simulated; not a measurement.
{"formula": "BiAlTeO6", "space_group": "P312", "property": "Seebeck coefficient against doping and temperature", "of": {"carriers": "electrons"}, "method": {"name": "Boltzmann equation at a constant relaxation time, on HSE06's bands with spin–orbit coupling, as our own script fitted them to its levels and r²SCAN's", "program": "The DFT code and BoltzTraP2 26.3.1", "known_error": "In our only tests with gaps over 1 eV in r²SCAN, on three oxides and TiCoSb, whose gaps reach 2.2 eV, it fell short of all 14 measured coefficients, typically by a third."}, "notes": ["BoltzTraP2 interpolated the bands from 176 k-points that symmetry leaves distinct, and misses further points near the edges by about 2 meV.", "Each mass is that of one parabolic band with as many electrons and the same conductivity or Seebeck coefficient.", "The values without an axis are for grains of all orientations side by side.", "While one sign of carrier conducts, the coefficient depends on how the relaxation time changes with energy, and not on its length. The second set of values has scattering in proportion to the density of states, which in doped crystals missed measurements by more, nearly always falling short, and sometimes had the wrong sign.", "Doping only moves the Fermi level in the static crystal's bands, which is crude at 10²¹ per cm³. Phonon drag and polarons are left out, and whether the crystal can be so doped or so heated isn't calculated.", "The remaining notes are on the crystal's structure and ground state.", "With spin–orbit coupling a gap in r²SCAN is usually too narrow, so it needn't be nearer the real one than the gap without."], "structure": {"cell": {"a": 5.078, "c": 5.019}, "sites": [["Bi", "1a", 0, 0, 0], ["Al", "1d", "1/3", "2/3", 0.5], ["Te", "1f", "2/3", "1/3", 0.5], ["O", "6l", 0.0024, 0.3749, 0.2893]], "relaxed_in": "r²SCAN", "starting_structure": "a calculated one from the Open Quantum Materials Database"}, "values": {"net_doping_per_cm3": [1e+18, 1e+19, 1e+20, 1e+21], "seebeck_coefficient_microvolt_per_K": {"300 K": [-449, -257, -108, -38], "600 K": [-564, -368, -192, -72], "900 K": [-635, -438, -250, -101]}, "seebeck_coefficient_with_scattering_by_density_of_states_microvolt_per_K": {"300 K": [-388, -198, -49, -3], "600 K": [-482, -287, -113, -20], "900 K": [-545, -348, -163, -39]}, "seebeck_coefficient_by_axis_microvolt_per_K": {"a": {"300 K": [-448, -256, -107, -36], "600 K": [-562, -367, -190, -68], "900 K": [-631, -434, -246, -95]}, "c": {"300 K": [-451, -258, -110, -41], "600 K": [-567, -371, -195, -78], "900 K": [-640, -443, -255, -108]}}, "conductivity_over_relaxation_time_1e18_per_ohm_m_s": {"300 K": [0.04, 0.39, 3.7, 29], "600 K": [0.036, 0.36, 3.5, 27], "900 K": [0.033, 0.33, 3.2, 26]}, "conductivity_over_relaxation_time_by_axis_1e18_per_ohm_m_s": {"a": {"300 K": [0.036, 0.36, 3.3, 25], "600 K": [0.033, 0.33, 3.1, 24], "900 K": [0.029, 0.29, 2.8, 22]}, "c": {"300 K": [0.047, 0.46, 4.4, 36], "600 K": [0.043, 0.43, 4.2, 35], "900 K": [0.04, 0.4, 3.9, 33]}}, "fermi_level_above_the_conduction_band_bottom_eV": {"300 K": [-0.07, 0.0, 0.1, 0.33], "600 K": [-0.2, -0.08, 0.07, 0.32], "900 K": [-0.36, -0.18, 0.01, 0.3]}, "conductivity_mass_in_electron_masses": {"300 K": [0.71, 0.71, 0.77, 0.99], "600 K": [0.77, 0.78, 0.81, 1.0], "900 K": [0.85, 0.86, 0.88, 1.1]}, "seebeck_mass_in_electron_masses": {"300 K": [0.71, 0.72, 0.85, 1.3], "600 K": [0.87, 0.88, 0.96, 1.2], "900 K": [1.0, 1.0, 1.0, 1.2]}, "highest_power_factor_over_relaxation_time_1e10_W_per_m_K2_s": {"300 K": 4.9, "600 K": 16, "900 K": 28}, "doping_at_that_power_factor_per_cm3": {"300 K": 3e+20, "600 K": 4e+20, "900 K": 5e+20}, "seebeck_coefficient_at_that_power_factor_microvolt_per_K": {"300 K": -73, "600 K": -109, "900 K": -135}, "with_a_coefficient_of_at_least_100_microvolt_per_K": {"highest_power_factor_over_relaxation_time_1e10_W_per_m_K2_s": {"300 K": 4.5}, "doping_at_that_power_factor_per_cm3": {"300 K": 1e+20}, "seebeck_coefficient_at_that_power_factor_microvolt_per_K": {"300 K": -101}}, "gap_of_these_bands_eV": 3.19}, "ground_state": {"method": "r²SCAN", "program": "dft", "energy_above_hull_meV_per_atom": 0, "magnetic_order": "none"}, "notes_on_the_results": {"notes": ["The bands are r²SCAN's, corrected by a fit to HSE06's own levels at 47 k-points. Near the edges the fit misses a point that is left out of it by about 2 meV, on average.", "The bands have a gap of 3.19 eV, against a gap of 2.52 eV in r²SCAN with spin–orbit coupling.", "Within 0.3 eV of their bottom, the conduction bands have minima at a point near k = (0.33, 0.33, 0.24) (2 valleys, in one spin–orbit branch), at a point near k = (0.02, 0.02, 0.5) (one valley, in one spin–orbit branch, 0.12 eV higher) and at A (one valley, in one spin–orbit branch, 0.14 eV higher). Here k is in the reciprocal axes of the conventional cell. Valleys with a barrier of under 15 meV between them count as one. Where the coupling parts the spins, a valley that is named for a point may lie beside it.", "The highest power factor is sought among the dopings of 10¹⁷ to 10²¹ per cm³ that give the coefficient the carriers' own sign, and leave the Fermi level within 0.5 eV of the gap. At 300 K its coefficient is under 100 μV/K in size, so the carriers' own conduction of heat would leave a poor thermoelectric.", "The remaining notes are on the crystal's structure and ground state.", "Without spin–orbit coupling, a wide gap in r²SCAN of an oxide of Bi is typically within about 10% of the measured edge of absorption."]}, "run_times": {"this_property": ["r²SCAN+SOC single point with band energies, 3 runs (9 atoms, 96 k-points): from 7 s (bands at 24 k-points) to 19 s (bands at 111 k-points) on 16 vCPUs (AMD EPYC), summing to 39 s.", "r²SCAN+SOC single point with band energies (9 atoms, 96 k-points, bands at 13 k-points): 20 s on 4 vCPUs (AMD EPYC).", "Gaussian-process model of a hybrid's correction to the bands, 3 runs: 1 to 2 s each on 4 vCPUs (AMD EPYC), summing to 4 s.", "HSE06+SOC single point with band energies, 2 runs (9 atoms, 4×4×4 k-mesh, light settings): 85 s (bands at 15 k-points) and 92 s (bands at 19 k-points) on 16 vCPUs (AMD EPYC).", "BoltzTraP2, band interpolation and Boltzmann transport (9 atoms, 6 bands, 176 irreducible k-points): 8 s on 4 vCPUs (AMD EPYC).", "BoltzTraP2, band interpolation and search for valleys (9 atoms, 6 bands, 176 irreducible k-points): 4 s on 4 vCPUs (AMD EPYC).", "Together these used 60 vCPU-minutes."]}}